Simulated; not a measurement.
{"property": "capture of carriers at a defect's level", "host": "α-Al₂O₃", "formula": "Al2O3", "space_group": "R-3c", "defect": "N on a site of O next to a vacancy of Al", "symbol": "N_O–v_Al", "level": "(0/-1)", "series": ["Capture at the levels of N_O–v_Al in α-Al₂O₃", "Capture at the (0/-1) level of N_O in α-Al₂O₃, alone and with a neighbouring defect", "Capture at the (0/-1) level of v_Al in α-Al₂O₃, alone and with a neighbouring defect"], "method": "Every value is calculated by DFT, and not measured, in our plane-wave PAW DFT code. Each is under its method's name: the screened hybrid HSE06; DD-r²SCAN, which is r²SCAN with a share of 1/ε∞ = 0.322 of unscreened exact exchange; the middle-range hybrid HISS; or plain r²SCAN, whose gap is too narrow. The cell has 190 sites, on r²SCAN's lattice, with one mean-value k-point and smooth cutoffs centred on 510 eV (HSE06 and HISS) and 540 eV (DD-r²SCAN and r²SCAN). Each charge's start came from a search of many sites, shapes and spins in r²SCAN and HSE06, on an earlier build. HSE06 relaxed those starts. To find two states that a downhill path joins, one charge's structure is then given the other charge and relaxed. Each method relaxed both states at those spins, and followed each along the line through the minima, with closed shells kept unpolarised. Lower electronic states were searched for at both minima's structures, and not at the other points. The points take a looser SCF tolerance than the default, which moved a test's energy by under 0.2 meV. Where the carrier leaves its orbital on the defect, the difference of the two curves is extended as a straight line. Levels have Kumagai and Oba's correction (Phys. Rev. B 89, 195205), and count from that method's own band edges. The ions beyond the cell are added, as a second vibration that a point charge displaces, to the relaxation energies, Huang–Rhys factors, light, barriers and cross-sections. Cross-sections follow Alkauskas, Yan and Van de Walle (Phys. Rev. B 90, 075202), on each method's anharmonic curves. All take HSE06's electron–phonon coupling with the bands within 26 meV of the edge, uncorrected for the cell's charge, and a point charge's Sommerfeld factor at HSE06's harmonic mean mass. That analysis is by our own code. There is no spin–orbit coupling, dispersion term, vibrational entropy or narrowing of the gap by vibrations.", "lab_check": {"result": "This kind missed most of the marks that were set before it was compared with measurements. Only its levels passed. The figures are HSE06's, mostly for Si, Ge and GaN, and no gate oxide or silicon nitride was checked.", "levels": "Passed in HSE06 and DD-r²SCAN, and missed in the other two. 55 of 57 were found, and missed by 0.13 eV on average (10% of the gap), and by up to 0.67. DD-r²SCAN's missed by 0.13, HISS's by 0.18 and r²SCAN's by 0.28. Differences within a host missed by 0.14 eV, which is 90% of their mean size, though those over 0.2 eV had the right sign in 93% of pairs. The only three in oxides (Ga₂O₃ and ZnO) were all about 0.4 eV too shallow (34 to 71% of their depth). HSE06's gaps of GaN and AlN are 8% too narrow, and the other hybrids' 5 to 16% too wide. Oxides' gaps may be further off.", "relaxation_energies": "Missed. 20 were too large by 0.17 eV on average (53% of the measured mean), as an offset and not a factor, and the other hybrids' were larger still. In GaN about 0.07 eV of that comes from how the measured ones are defined. Changes within a host were good to 28%, and those over 0.1 eV had the right sign in 96% of pairs. Ten phonon energies were 37% too low, largely as they leave out the ions beyond the cell.", "light": "Missed. All 16 energies were too low, by 0.45 eV on average (17%; DD-r²SCAN's missed by 12% and HISS's by 11%) and by up to 1.3 in ZnO, though changes over 0.2 eV within a host all had the right sign. Ten widths in GaN were within 11% on average, but their order was unreliable.", "cross_sections": "Missed badly. 30 of 44 got a value. The 16 that release under three times their relaxation energy were off by a median factor of 10, and by up to 10⁵. The other 14 were off by a median factor of about 6,000, and by up to 10¹⁰ or more, nearly all too low, as were all 7 at attractive centres.", "barriers": "Missed. The cross-sections' own had a value for only 11, which missed by 0.02 eV on average, or as much as their size. Of the 16 classical barriers on the curves, 8 were under 0.1 eV, and the rest were 0.12 to 2.3 eV. So a high barrier or a small cross-section here doesn't show that the real capture is slow."}, "known_error": "A random sample, of 69 levels of 25 defects, was repeated in HSE06 in a cell about twice as large, at one k-point. In gaps over 2 eV the levels moved by 0.3% of the gap on average, the relaxation energies by 1.5% of their mean and the barriers by 5% of theirs. In narrower gaps those were 1.3%, 7% and 27%, the last mostly in a few cases. Cross-sections typically moved under twofold, but at worst by over 10⁵ (in Ge). By the later, fuller set of those repeats, about one in nine distances between the minima, and one in seven Huang–Rhys factors, moved by 10% or more. Searching 26 crossings in all coordinates changed their barriers by about 20% of their mean, and lowered 5 by over 0.1 eV. In a small cell, VASP's HSE06 repeated 172 sums of the two relaxation energies to 0.3% of their mean in the wider gaps, and to 0.5% in the narrower. In one more it ended in another electronic state, and was 55% higher. A barrier that rests on an extended curve is rough. Searching 61 defects again, with three times the random moves, found a lower state at 7 of their 183 stable charges (4%).", "definitions": "Q is the mass-weighted distance along the straight line from the higher charge's minimum (x = 0) to the lower's (x = 1). A charge's relaxation energy is its energy at the other's structure above its own minimum. Its phonon energy is from the cell's curvature along Q about that minimum, and its Huang–Rhys factor counts the phonons in its relaxation. A barrier on the curves is the least classical energy at which the two states meet, with the carrier at its band's edge. Tunnelling or a crossing off the line can make a real activation energy far lower, and a repulsive centre's field adds to it. Marcus's is (released − λ)²/4λ, for the mean relaxation energy λ, where the two are within twofold. A capture is inverted if it releases more than the final charge's relaxation energy. Light's energies are vertical ones, between the level and that band's edge. They're given where they lie in the gap and both charges keep the carrier on the defect, and don't show that it glows. A width is at half height, for a Gaussian. It takes one vibration along the line for all those in the cell, and so is narrower than they would give wherever soft and stiff ones both take part. A cross-section is for direct capture by many phonons alone, into one final structure, and is the coefficient over √(3kT/m), with the density-of-states mass. It leaves out capture through excited or hydrogen-like states, other vibrations, Auger capture and light, so a real one can be far larger. The carrier is taken to be in its band, though many oxides trap holes by themselves. A host's atom between the sites, with an empty site beside it, has sometimes just swung aside by about 1 Å, with its bonds whole. A small v is a vacancy.", "notes_with_values_in_HSE06_unless_they_name_another_method": ["Some of these results are doubtful; see the notes after them."], "band_gap_eV": {"HSE06": 8.11, "DD-r²SCAN": 10.15, "HISS": 9.45, "r²SCAN": 7.15}, "level_above_valence_band_eV": {"HSE06": 2.47, "DD-r²SCAN": 3.58, "HISS": 3.07, "r²SCAN": 1.69}, "distance_between_the_minima_u½Å": {"HSE06": 2.11, "DD-r²SCAN": 2.27, "HISS": 2.22, "r²SCAN": 2.06}, "longest_move_of_an_atom_Å": {"HSE06": 0.34, "DD-r²SCAN": 0.37, "HISS": 0.35, "r²SCAN": 0.35}, "part_of_each_relaxation_energy_from_ions_beyond_the_cell_eV": 0.39, "states": [{"charge": 0, "net_spin_μB": 2, "structure_in_HSE06": "A 6-fold site of Al is empty, 1.37 Å from the N. A 4-fold site of O is empty, 1.08 Å from the N. The two empty sites are 1.86 Å apart.", "relaxation_energy_eV": {"HSE06": 1.75, "DD-r²SCAN": 2.15, "HISS": 2.15, "r²SCAN": 1.29}, "phonon_energy_meV": {"HSE06": 53, "DD-r²SCAN": 53, "HISS": 54, "r²SCAN": 50}, "Huang_Rhys_factor": {"HSE06": 29.0, "DD-r²SCAN": 37.0, "HISS": 36.0, "r²SCAN": 22.0}}, {"charge": -1, "net_spin_μB": 1, "structure_in_HSE06": "One N lies 0.85 Å from a 4-fold site of O, with 1 O at 1.41 Å and 2 Al at 2.00 to 2.01 Å. A 6-fold site of Al is empty, 1.62 Å from the N.", "relaxation_energy_eV": {"HSE06": 2.25, "DD-r²SCAN": 2.46, "HISS": 2.43, "r²SCAN": 2.14}, "phonon_energy_meV": {"HSE06": 63, "DD-r²SCAN": 62, "HISS": 63, "r²SCAN": 62}, "Huang_Rhys_factor": {"HSE06": 33.0, "DD-r²SCAN": 37.0, "HISS": 36.0, "r²SCAN": 32.0}}], "electron_capture": {"reaction": "N_O–v_Al(0) + e⁻ → N_O–v_Al(-1)", "centre": "neutral", "energy_released_eV": {"HSE06": 5.65, "DD-r²SCAN": 6.57, "HISS": 6.37, "r²SCAN": 5.46}, "barrier_rests_on_an_extended_curve_in": "HSE06, DD-r²SCAN, HISS and r²SCAN", "Marcus's_barrier_eV": {"HSE06": 1.67, "DD-r²SCAN": 1.97, "HISS": 1.82, "r²SCAN": 2.05}, "emitted_light_eV": {"HSE06": 3.4, "DD-r²SCAN": 4.11, "HISS": 3.94, "r²SCAN": 3.32}, "its_width_at_0_K_eV": {"HSE06": 0.91, "DD-r²SCAN": 0.93, "HISS": 0.93, "r²SCAN": 0.9}, "absorbed_light_that_frees_the_carrier_eV": {"HSE06": 7.4, "DD-r²SCAN": 8.72, "HISS": 8.52, "r²SCAN": 6.75}, "direct_multiphonon_cross_section_at_300_K_cm²": {"HSE06": "under 1e-24", "DD-r²SCAN": "under 1e-24", "HISS": "under 1e-24", "r²SCAN": "under 1e-24"}, "in_HSE06": {"coupling_eV_per_u½Å": 0.018, "coupling_taken_at": "N_O–v_Al(0)", "Sommerfeld_factor_at_300_K": 1.0}}, "hole_capture": {"reaction": "N_O–v_Al(-1) + h⁺ → N_O–v_Al(0)", "centre": "attractive", "energy_released_eV": {"HSE06": 2.47, "DD-r²SCAN": 3.58, "HISS": 3.07, "r²SCAN": 1.69}, "barrier_rests_on_an_extended_curve_in": "HSE06, DD-r²SCAN, HISS and r²SCAN", "barrier_on_the_curves_eV": {"HSE06": "0.0 to 0.2, by where the extension begins", "r²SCAN": 0.07}, "Marcus's_barrier_eV": {"HSE06": 0.03, "DD-r²SCAN": 0.18, "HISS": 0.07, "r²SCAN": 0.0}, "emitted_light_eV": {"HSE06": 0.71, "DD-r²SCAN": 1.43, "HISS": 0.92, "r²SCAN": 0.41}, "its_width_at_0_K_eV": {"DD-r²SCAN": 0.8}, "absorbed_light_that_frees_the_carrier_eV": {"HSE06": 4.71, "DD-r²SCAN": 6.04, "HISS": 5.5, "r²SCAN": 3.83}, "doubts_on_the_cross_section": "An attractive centre often captures much faster through its hydrogen-like states.", "direct_multiphonon_cross_section_at_300_K_cm²": {"DD-r²SCAN": 1.7e-17, "HISS": 5.8e-16, "r²SCAN": 3e-15}, "its_range_among_the_hybrids_in_decades": 1.5, "in_HSE06": {"coupling_eV_per_u½Å": 0.007, "coupling_taken_at": "N_O–v_Al(0)", "Sommerfeld_factor_at_300_K": 15.0}}, "agreement_between_methods": {"the_level_lies": {"in the gap's lower half": "HSE06, DD-r²SCAN, HISS and r²SCAN"}, "the_lower_barrier_on_the_curves_is": {"the hole's": "DD-r²SCAN, HISS and r²SCAN"}, "the_electron's_capture_is": {"inverted": "HSE06, DD-r²SCAN, HISS and r²SCAN"}, "the_hole's_capture_is": {"inverted": "HSE06, DD-r²SCAN, HISS and r²SCAN"}, "range_of_λ_among_the_hybrids_as_percent_of_its_mean": 14}, "atoms_in_HSE06": {"orbital_that_takes_the_carrier": "By Löwdin's projections at x = 0.5 and one k-point, which can make like atoms differ, it has 57% on N1 (mostly p), 11% on O1 (mostly p) and 6% on O5 (mostly p), and 0% on the half of the atoms that is furthest from the defect.", "bonds_and_near_distances_that_change_most_Å_from_0_to_-1": ["Al2–N1 2.345 → 2.015", "Al1–N1 2.313 → 2.004", "O4–N1 3.168 → 3.475", "O3–N1 2.487 → 2.758", "N1–O2 3.127 → 3.263", "O1–N1 1.290 → 1.412", "O8–Al1 1.839 → 1.939", "O7–Al2 1.794 → 1.884", "Al4–O9 1.893 → 1.976"], "shortest_distances_between_a_vacancy's_neighbours_Å": ["O–N 2.48 → 2.60 (2.62 in the perfect crystal)", "O–O 2.62 → 2.62 (2.53 in the perfect crystal)", "O–N 2.49 → 2.76 (2.87 in the perfect crystal)", "O–O 2.62 → 2.65 (2.62 in the perfect crystal)", "O–O 2.65 → 2.65 (2.53 in the perfect crystal)"], "columns": "atom | place at x = 0, in Å from the defect's middle | move to x = 1, in Å | moments at x = 0 and 1, in μB | Bader charges likewise", "nearest_atoms": ["N1 | 0.18 -0.44 -0.25 | -0.25 -0.20 0.12 | 1.30 0.73 | -0.05 -0.67", "O1 | 0.93 -0.53 -1.30 | -0.10 -0.05 0.08 | 0.30 0.11 | -0.96 -1.08", "O2 | -0.39 2.51 0.59 | 0.00 0.01 0.00 | 0.01 0.01 | -1.70 -1.70", "Al1 | 0.51 -1.96 1.47 | -0.02 0.09 -0.11 | 0.04 0.02 | 2.57 2.57", "O3 | 2.20 0.72 0.62 | -0.01 0.01 0.02 | 0.05 0.01 | -1.67 -1.69", "O4 | 1.12 2.18 -1.76 | 0.01 0.01 0.01 | 0.00 0.00 | -1.70 -1.70", "Al2 | -2.06 -0.39 -0.93 | 0.14 0.02 0.04 | 0.04 0.02 | 2.58 2.58", "Al3 | -2.13 -0.46 1.96 | 0.01 0.00 -0.01 | 0.00 0.00 | 2.57 2.58", "O5 | -1.20 0.90 -1.80 | -0.01 0.05 -0.03 | 0.05 0.00 | -1.68 -1.70", "O6 | -2.64 -1.66 0.54 | -0.02 -0.02 0.02 | 0.00 0.00 | -1.72 -1.72", "Al4 | 2.84 -0.43 -0.63 | -0.11 0.00 0.00 | 0.03 0.01 | 2.59 2.58", "O7 | -3.71 -0.35 -1.64 | 0.06 0.00 0.01 | 0.00 0.00 | -1.73 -1.73", "O8 | 1.10 -3.14 2.75 | 0.00 0.04 -0.03 | 0.00 0.00 | -1.73 -1.73", "O9 | 4.31 -0.50 0.56 | -0.01 0.00 0.01 | 0.00 0.00 | -1.73 -1.73"]}, "curves_in_HSE06": {"columns": "x | Q in u½Å | the cell's energy in eV above its own minimum, of N_O–v_Al(0) | of N_O–v_Al(-1). Brackets mark a point that the curve leaves out, as one charge's electrons are changing their state there or before it, and a dash one that wasn't obtained.", "points": ["-1.34 | -2.84 | 2.592 | –", "-0.98 | -2.07 | 1.393 | (6.204)", "-0.63 | -1.34 | 0.595 | 4.531", "-0.30 | -0.64 | 0.139 | 3.020", "0.00 | 0.00 | 0.000 | 1.850", "0.25 | 0.53 | 0.095 | 1.076", "0.50 | 1.06 | 0.377 | 0.494", "0.75 | 1.59 | 0.830 | 0.127", "1.00 | 2.11 | (1.357) | 0.000", "1.26 | 2.67 | (1.804) | 0.150", "1.53 | 3.22 | – | 0.608", "1.79 | 3.79 | – | 1.403", "2.07 | 4.38 | – | 2.594"]}, "host_crystal": {"primitive_cell_Å": ["-4.7596 0.0000 0.0000", "2.3798 -4.1219 0.0000", "-2.3798 1.3740 4.3321"], "supercell_matrix": [[-2, -3, -1], [0, 2, -1], [3, 0, -1]], "nearest_image_Å": 12.7, "means_over_directions_in_r²SCAN": {"optical_permittivity": 3.1, "static_permittivity": 10.1, "mean_longitudinal_optical_phonon_meV": 108}, "masses_of_one_band_and_valley_in_HSE06": {"electron": {"density_of_states": 0.38, "harmonic_mean": 0.38}, "hole": {"density_of_states": 2.1, "harmonic_mean": 0.9}}}, "notes_on_the_results": {"notes_with_values_in_HSE06_unless_they_name_another_method": ["This N_O–v_Al(0) lies 0.04 eV above the lowest that was found at that charge. The level between the two charges' lowest states is at 2.51 eV from the valence band's edge.", "In N_O–v_Al(0), N has left its site.", "The search for starts, in HSE06 or r²SCAN, met a state well under its own lowest N_O–v_Al(0), at this charge or another, in which the host had rearranged further or another defect had formed. That state wasn't taken as a start.", "When the lowest N_O–v_Al(0) was given an electron, it relaxed to a state 1.28 eV above the lowest N_O–v_Al(-1).", "In HSE06 the carrier changes its orbital on the defect between the minima. The curves keep to one orbital, so barriers beyond that change are less sure."]}, "run_times": ["HSE06 relaxation and search for lower electronic states in our DFT code, 4 runs (189 atoms): 20 to 47 s each on one H100.", "HSE06 in our DFT code: both charges' relaxations, the points of both curves, and the searches for lower electronic states (189 atoms): 170 s on one H100.", "HSE06 relaxation of the perfect supercell, and band edges in the primitive cell, in our DFT code (190 atoms): 22 s on one H200.", "HSE06 electron–phonon couplings with the band edges in our DFT code (189 atoms): 126 s on one H100.", "DD-r²SCAN in our DFT code: both charges' relaxations, the points of both curves, and the searches for lower electronic states (189 atoms): 245 s on one H100.", "DD-r²SCAN relaxation of the perfect supercell, and band edges in the primitive cell, in our DFT code (190 atoms): 14 s on one H200.", "HISS in our DFT code: both charges' relaxations, the points of both curves, and the searches for lower electronic states (189 atoms): 276 s on one H100.", "HISS relaxation of the perfect supercell, and band edges in the primitive cell, in our DFT code (190 atoms): 28 s on one H200.", "r²SCAN in our DFT code: both charges' relaxations, the points of both curves, and the searches for lower electronic states (189 atoms): 704 s on 32 vCPUs (Intel Xeon 6975P-C).", "r²SCAN relaxation of the perfect supercell, and band edges in the primitive cell, in our DFT code (190 atoms): 12 s on 32 vCPUs (AMD EPYC)."]}